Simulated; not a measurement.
{"formula": "BaCa2Zr2O7", "space_group": "Imm2", "property": "lattice thermal conductivity", "of": {"temperature_K": 300}, "method": {"name": "the phonons' Boltzmann equation with three-phonon, four-phonon and isotope scattering, and wave-like tunnelling between branches, on forces from r²SCAN", "program": "The DFT code, phono3py 4.13 and FourPhonon 1.3, with our own scripts for the force constants", "known_error": "In our tests near 300 K, some in PBEsol, crystals that were too anharmonic for this method or had imaginary modes came out at 0.3 to 4 times the measured value."}, "notes": ["The crystal is taken as perfectly ordered, and any mixing of its elements on one kind of site, as in a solid solution, would usually lower the conductivity, and greatly if their masses differ widely.", "An element's sites are numbered in the order in which the structure lists them.", "Wavevectors q are in the reciprocal axes of the conventional cell.", "The remaining notes are on the crystal's structure and ground state.", "The gap in r²SCAN is typically 20 to 30% too narrow, by our tests."], "caution": "Some of these results are doubtful; see the notes after them.", "values": {"conductivity_W_per_m_K": null}, "structure": {"cell": {"a": 4.332, "b": 18.405, "c": 4.399}, "sites": [["Ba", "2a", 0, 0, 0], ["Ca", "4d", 0, 0.252, 0.4727], ["Zr", "4d", 0, 0.3898, 0.9941], ["O", "2b", 0, 0.5, 0.9494], ["O", "4d", 0, 0.1137, 0.472], ["O", "4d", 0, 0.2766, 0.9712], ["O", "4d", 0, 0.3867, 0.4623]], "relaxed_in": "r²SCAN", "starting_structure": "a calculated one from the Alexandria database"}, "ground_state": {"method": "r²SCAN", "program": "dft", "energy_above_hull_meV_per_atom": 105, "magnetic_order": "none"}, "notes_on_the_results": {"notes": ["The conductivity isn't settled, since at 300 K the calculated widths of its phonons are on average 10.2% of their frequencies, and we trust this perturbation theory only up to 8%. The fitted force constants give no imaginary phonon.", "The solution itself came to 1.75 W/(m K), as a mean over directions. That and the figures below may be far off, and count as no values. In our tests, crystals that were too anharmonic mostly came out at 0.4 to 0.9 times their measured conductivities, but CuI at 4 times. The force constants were fitted to the forces in 118 randomly displaced supercells, with Born charges found by perturbation theory with r²SCAN.", "By direction, the solution came to 2.45 W/(m K) along a, 1.06 along b and 1.75 along c.", "The heat capacity is 2.31 MJ/(m³ K). In displacements as large as classical thermal motion's, the cubic forces are 15% of the harmonic ones. The strongest bonds set that figure, which says little of a loosely held atom. Over all the modes, most of which carry little heat, the phonons' widths are on average 10.2% of their frequencies. Four-phonon collisions make 18% of the scattering of those that carry the heat.", "Half of the heat is carried by phonons below 181 cm⁻¹, and nine tenths below 400, in a spectrum that reaches 796 and whose widest gap runs from 679 to 748. Half is carried by free paths of over 1.2 nm, in modes that hold 7.9% of the heat capacity. Half is carried by phonons that are faster than 2.7 km/s, and half by those that live longer than 0.49 ps. These medians follow whichever modes still carry the heat, so more scattering can raise them. Those figures are of the mean over directions. In the worst one, half of the heat is carried by modes that hold 0.33% of the heat capacity, and the carriers' velocities have a median component that way of 2.0 km/s, and their lifetimes a median of 1.0 ps. In the best, those are 4.6%, 2.4 km/s and 0.47 ps.", "By frequency, in steps of 100 cm⁻¹ from zero, the shares of the heat are 37, 15, 22, 15, 3 and 6%, with 1% above 600. By branch, counted from the lowest at each wavevector, the first 6 carry 7, 20, 7, 2, 1 and 3%, and the other 30 together 60%.", "These are the 8 modes with the largest shares of the heat on this mesh of 726 wavevectors, each with its number of equivalent wavevectors, its frequency, speed and lifetime, and their joint share: branch 2 at q = (1/11, 0, 0), ×2, 28 cm⁻¹, 3.8 km/s, 34 ps, 5.8%; branch 2 at q = (0, 0, 1/11), ×2, 25 cm⁻¹, 3.5 km/s, 21 ps, 3.1%; branch 2 at q = (0, 1/3, 0), ×2, 22 cm⁻¹, 3.5 km/s, 18 ps, 2.2%; branch 1 at q = (1/11, 0, 0), ×2, 24 cm⁻¹, 3.3 km/s, 16 ps, 2.1%; branch 2 at q = (1/11, 1/3, 0), ×4, 35 cm⁻¹, 3.5 km/s, 8.4 ps, 2.0%; branch 2 at q = (1/11, 0, 1/11), ×4, 34 cm⁻¹, 3.0 km/s, 7.8 ps, 1.4%; branch 3 at q = (0, 1/3, 0), ×2, 40 cm⁻¹, 6.3 km/s, 3.4 ps, 1.3%; branch 3 at q = (0, 0, 1/11), ×2, 42 cm⁻¹, 5.3 km/s, 2.7 ps, 0.9%. The modes nearest Γ also stand for the longer waves that the mesh misses, so their shares, and those of the lowest frequencies, depend on the mesh. The four-phonon rates are sampled at random, so the lifetime and share of a mode that is scattered mostly that way can be far off.", "It would be 15% higher without four-phonon scattering, the same with one isotope of each element, and 1% lower by relaxation times, which treat every collision as resisting the flow. Tunnelling between modes gives 39% of it, or 0.69 W/(m K), which is left out of the shares of the heat above. Our own correction for the longest sound waves, which phono3py's mesh samples poorly, gives 6% of the conductivity. In grains of 100 nm, whose walls scatter every phonon, it is 1.64 W/(m K), or 94% as much. That includes 0.69 W/(m K) of tunnelling, which was calculated again with the walls' scattering added to the modes' widths. Of the heat in those grains, tunnelling aside, half is carried below 210 cm⁻¹ and nine tenths below 416, and the lowest three branches carry 28%. With tunnelling, the conductivity within such a grain is 2.26 W/(m K) along a, 1.00 along b and 1.67 along c. Tunnelling isn't calculated again for the mean values without four-phonon scattering and with one isotope of each element, but is held at 0.69 W/(m K).", "By the fitted force constants, the lowest optical mode at Γ is 52 cm⁻¹, moving the atoms mostly along a, with 42% of its kinetic energy on O (16% on O1 and 13% on O2), 28% on Ba, 20% on Ca and 10% on Zr; and the lowest mode of the waves that double the cell, at q = (0, 1/2, 1/2), is 33 cm⁻¹, moving the atoms mostly along b, with 84% of its kinetic energy on Ba and 11% on Zr. Under 40 cm⁻¹ the fit can be off by tens of cm⁻¹, and can hide a weak instability. A mode can be low because its atoms are heavy, so these shares needn't show which atom is held most loosely.", "At 300 K its phonons are strongly damped. Heat then also shifts their frequencies, which is left out, and can change the value by a third or more.", "A separate calculation of its harmonic spectrum, by frozen waves, found no imaginary mode at its own wavevectors."]}, "run_times": {"this_property": ["Drawing of randomly displaced supercells: 2 s on 4 vCPUs (Intel Xeon).", "r²SCAN single point, 70 runs: from 14 s (36 atoms, 2×2×2 k-mesh) to 24 s (48 atoms, 2×2×2 k-mesh) on 4 vCPUs (Intel Xeon), summing to 22 min.", "r²SCAN single point, 52 runs (60 atoms): from 6 s (6 k-points) to 28 s (2×2×2 k-mesh) on 16 vCPUs, summing to 11 min.", "r²SCAN DFPT permittivity and Born charges with their ground state (12 atoms, 64 k-points, further k-points of its own for the field's response): 10 s on 16 vCPUs (AMD EPYC).", "phono3py and FourPhonon, phonon Boltzmann transport with three-phonon scattering and randomly sampled four-phonon processes, after a fit of force constants to given forces (12 atoms, 726 three-phonon q-points): 6.0 min on 16 vCPUs (Intel Xeon).", "Together these used 6.1 vCPU-hours."]}}